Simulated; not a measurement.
{"what": "The least recoil energy that knocks Cl off a surface, as in sputtering and in the ion step of plasma atomic layer etching", "surface": "bare cubic TaN(100), then modified (added Cl: 1 in the cell, or 1.3 per nm²)", "kick": "It's given to the Cl atom, along the outward normal.", "series": "Other records change the material, its ending, the modifier, its coverage, the kicked atoms or the angle.", "method": "Born–Oppenheimer molecular dynamics in plane-wave PAW DFT, with r²SCAN in VASP, a cutoff of 400 eV and no dipole correction. It has a shifted 2×2 mesh, Gaussian smearing of 0.2 eV, whose free energy it follows, and the PAW files Cl, N and Ta_pv.", "search": "The kicked atoms are given one common velocity, and the rest start still, at 0 K. Velocity Verlet moves them on VASP's forces, with no thermostat and a time step that keeps each move under about 0.1 Å. As bonds stretch, the electrons are solved again from spin-polarised starts, and a lower state is taken. A trial near the threshold then goes back to about where that state became the lower. The energy that it still gains is added to the outward motion of the kicked atoms and their ligands. A trial ends once the leading atom has turned back, or has come clear, with whatever it carries, by 2.5 Å more than the covalent radii's sum and at least 4 Å, or by 0.8 Å less once it's over the whole slab and pulled by under 0.2 eV/Å. One that does neither in 1.6 ps or 700 steps, or that nears the slab's next image, counts as not leaving. One that is clear counts as leaving if it has energy to spare. That is its kinetic energy along the normal, less the binding that remains and the numerical drift of the total energy, of which a hot molecule, or one with atoms that weren't kicked, is charged only its rise's share. The binding comes from the slab and the fragment calculated apart, each neutral and as it stands. Kicks are tried until one that takes it off and one that doesn't lie within 6%. That assumes that a stronger kick never does less, which can fail where the atom runs into others or can take them with it. Where that seemed likely, a weaker kick was tried too.", "limits": "This is one site and one direction, and counts only the first flight. What leaves is taken to be neutral, and the electrons stay in their lowest state that was found. Their total spin is free to change, which a real flight may be too quick for, and would then cost more. There are no vibrations, which would spread the threshold, and no spin–orbit coupling, which would lower it for a heavy open-shell atom. It isn't the ion energy at which sputtering begins, since an ion passes on only part of its energy, and that has to be turned outwards.", "check_against_measurements": "Three thresholds in r²SCAN were checked against electron-beam damage. A threshold's largest part is the energy to free an atom, which was checked by 24 elements' cohesive energies, without zero-point or spin–orbit terms. In r²SCAN those are a mean of 0.36 eV (6%) off, and the differences between elements 0.51 eV (25%), of which 94% have the right sign. The three thresholds meet the marks that were set beforehand, and those differences miss theirs, of 20%. Neither check has a surface of this sort, so it's unchecked.", "slab": "Ta₃₂ClN₃₂, over 77 Å². The slab was cut from the bulk crystal, with 4 atomic layers. The lowest 2 are held at the bulk's places. The modified layer is the lowest, in r²SCAN+rVV10 in our DFT code, of those that learned potentials proposed after 5,941 trial structures. A plasma leaves a layer that is less ordered, and often thicker. A search found a rearranged form of the unmodified surface that r²SCAN+rVV10 puts 0.93 eV a cell lower, which wasn't used. Its lattice is r²SCAN+rVV10's, from our DFT code. Its free atoms were relaxed in r²SCAN in VASP, to a largest force of 0.03 eV/Å.", "threshold_in_r²SCAN": {"eV": 4.53, "between_eV": [4.428, 4.672], "found": "where the spare energy vanishes, by interpolation", "the_Cl_leaves_just_above_it_as": "Cl", "ratio_to_the_frozen_removal_energy": 0.97}, "doubts": ["Some of these results are doubtful; see the notes after them."], "the_kicked_atoms": {"about": "In r²SCAN, before the kick. Bonds are judged by distance, up to 1.25 times the covalent radii's sum, but none is counted between a compound's cations, and only one for an H on a non-metal. Bader's charges scatter by about 0.1 e between like atoms.", "kicked_mass_Da": 35.5, "depth_of_the_Cl_under_the_highest_atom_Å": 0.0, "bonds_to_the_rest_Å": {"Cl–Ta": [2.42]}, "Bader_charges_e": {"the_kicked_Cl": -0.68, "mean_of_the_atoms_that_hold_it": {"Ta": 2.1}}}, "frozen_removal_energy": {"about": "The energy to take the kicked atoms far away with every atom frozen, theirs and the slab's, as single points on the r²SCAN structure. The slab and the free atoms are each neutral, and each the lowest that a few starting spins led to. The other methods start from r²SCAN's electronic states, and only rVV10 has long-range dispersion. Nothing relaxes, so it's more than a desorption energy.", "eV": {"r²SCAN": 4.68, "r²SCAN+rVV10": 4.81, "PBEsol": 4.7, "RPBE": 4.26}, "the_methods": "agree that it costs energy", "spread_eV": 0.55, "spread_%_of_r²SCAN's": 11.8, "moments_in_r²SCAN_μB": {"free Cl": 1, "the slab that is left": 0.21}}, "trials_in_r²SCAN": [{"kick_eV": 4.428, "outcome": "Cl comes clear, but would fall back", "after_fs": 83, "steps_calculated": 34, "highest_rise_Å": 2.83, "kinetic_energy_along_the_normal_eV": 1.17, "binding_that_remains_eV": 1.26, "spare_eV": -0.08, "gained_by_changes_of_spin_state_eV": 0.03, "drift_of_the_total_energy_%_of_the_kick": -0.2}, {"kick_eV": 4.672, "outcome": "Cl leaves", "after_fs": 78, "steps_calculated": 33, "highest_rise_Å": 2.84, "kinetic_energy_along_the_normal_eV": 1.41, "binding_that_remains_eV": 1.29, "spare_eV": 0.12, "gained_by_changes_of_spin_state_eV": 0.04, "drift_of_the_total_energy_%_of_the_kick": 0.2}, {"kick_eV": 6.858, "outcome": "Cl leaves", "after_fs": 56, "steps_calculated": 32, "highest_rise_Å": 2.85, "kinetic_energy_along_the_normal_eV": 3.57, "binding_that_remains_eV": 1.28, "spare_eV": 2.3, "gained_by_changes_of_spin_state_eV": 0.02, "drift_of_the_total_energy_%_of_the_kick": -0.2}], "the_slowest_flight_that_left": {"about": "In r²SCAN, after the kick of 4.672 eV. The rise, the kinetic energy and the pull are along the normal, for the centre of mass of the kicked atoms with any ligands that hung on them, less any that have broken away. Their moment is that within the PAW spheres, which hold only part of it.", "columns": ["fs", "rise_Å", "kinetic_energy_eV", "the_cell's_potential_energy_eV", "pull_back_eV_per_Å", "moment_μB"], "rows": [[10.37, 0.51, 3.98, 0.7, 1.96, 0.0], [22.63, 1.04, 3.01, 1.65, 1.7, 0.0], [36.84, 1.57, 2.24, 2.41, 1.14, 0.0], [50.3, 2.02, 1.83, 2.84, 0.7, 0.0], [67.14, 2.53, 1.53, 3.09, 0.48, 0.0]], "hardest_pull_eV_per_Å": 2.0, "at_a_rise_of_Å": 0.6, "as_Cl_comes_clear": {"angle_from_the_normal_deg": 0, "kinetic_energy_of_its_sideways_motion_eV": 0.0, "kinetic_energy_of_the_slab_eV": 0.09, "largest_move_of_an_atom_of_the_slab_Å": 0.11}}, "least_energy_of_a_particle_that_could_give_the_kick": {"about": "By the kinematics of one elastic head-on collision, from the r²SCAN threshold. They hold only for one direct hit from behind the atom, as by an electron that has crossed a thin foil, and aren't thresholds for a plasma's ions.", "an_ion_eV": {"He": 12.4, "Ne": 4.9, "Ar": 4.54, "Kr": 5.42, "Xe": 6.76}, "an_electron_keV": 68.5}, "tests_of_the_method": {"The frozen removal energy in r²SCAN on a shifted 4×4 mesh": {"eV": 4.59, "difference_eV": -0.09, "difference_%": -2.0}, "The frozen removal energy in r²SCAN with harder or semicore PAW files at 600 eV": {"eV": 4.77, "difference_eV": 0.09, "difference_%": 1.9}}, "structure": {"about": "In Å, with atoms counted from 0.", "cell": [[8.774, 0.0, 0.0], [0.0, 8.774, 0.0], [0.0, 0.0, 23.0]], "symbols": ["Ta", "Ta", "Ta", "Ta", "Ta", "Ta", "Ta", "Ta", "N", "N", "N", "N", "N", "N", "N", "N", "Ta", "Ta", "Ta", "Ta", "Ta", "Ta", "Ta", "Ta", "N", "N", "N", "N", "N", "N", "N", "N", "Ta", "Ta", "Ta", "Ta", "Ta", "Ta", "Ta", "Ta", "N", "N", "N", "N", "N", "N", "N", "N", "Ta", "Ta", "Ta", "Ta", "Ta", "Ta", "Ta", "Ta", "N", "N", "N", "N", "N", "N", "N", "N", "Cl"], "positions": [[2.194, 4.387, 2.0], [4.387, 6.581, 2.0], [2.194, 0.0, 2.0], [4.387, 2.194, 2.0], [6.581, 4.387, 2.0], [0.0, 6.581, 2.0], [6.581, 0.0, 2.0], [0.0, 2.194, 2.0], [4.387, 4.387, 2.0], [6.581, 6.581, 2.0], [4.387, 0.0, 2.0], [6.581, 2.194, 2.0], [0.0, 4.387, 2.0], [2.194, 6.581, 2.0], [0.0, 0.0, 2.0], [2.194, 2.194, 2.0], [4.387, 4.387, 4.194], [6.581, 6.581, 4.194], [4.387, 0.0, 4.194], [6.581, 2.194, 4.194], [0.0, 4.387, 4.194], [2.194, 6.581, 4.194], [0.0, 0.0, 4.194], [2.194, 2.194, 4.194], [6.581, 4.387, 4.194], [0.0, 6.581, 4.194], [6.581, 0.0, 4.194], [0.0, 2.194, 4.194], [2.194, 4.387, 4.194], [4.387, 6.581, 4.194], [2.194, 0.0, 4.194], [4.387, 2.194, 4.194], [6.496, 4.524, 6.468], [0.129, 6.457, 6.492], [6.478, 0.136, 6.485], [0.136, 2.11, 6.472], [2.07, 4.515, 6.496], [4.523, 6.471, 6.493], [2.084, 0.136, 6.492], [4.523, 2.091, 6.483], [-0.114, 4.273, 6.427], [2.336, 6.723, 6.392], [-0.119, -0.11, 6.398], [2.342, 2.341, 6.393], [4.277, 4.268, 6.399], [6.729, 6.729, 6.394], [4.27, -0.117, 6.406], [6.727, 2.34, 6.395], [0.048, 4.428, 8.651], [2.179, 6.563, 8.455], [0.029, -0.012, 8.46], [2.184, 2.134, 8.458], [4.37, 4.419, 8.461], [6.519, 6.573, 8.458], [4.395, 0.005, 8.467], [6.536, 2.147, 8.46], [2.224, 4.356, 8.764], [4.364, 6.591, 8.833], [2.202, -0.023, 8.828], [4.375, 2.199, 8.805], [6.563, 4.378, 8.709], [-0.03, 6.609, 8.755], [6.588, -0.014, 8.81], [-0.011, 2.176, 8.716], [0.008, 4.398, 11.075]], "held_atoms": [0, 1, 2, 3, 4, 5, 6, 7, 8, 9, 10, 11, 12, 13, 14, 15, 16, 17, 18, 19, 20, 21, 22, 23, 24, 25, 26, 27, 28, 29, 30, 31], "kicked_atoms": [64], "direction_of_the_kick": [0, 0, 1], "moves_of_over_0.2_Å_by_the_end_of_the_trial_at_4.672_eV": {"Cl 64": [0.01, 0.01, 2.84]}}, "notes_on_the_results": {"doubts": ["At 4.428 eV much binding remained where the trajectory stopped, 1.26 eV (28% of the kick). That usually means that the fragment still shares charge with the slab, which r²SCAN exaggerates. Any further loss to the slab is neglected.", "At 4.672 eV much binding remained where the trajectory stopped, 1.29 eV (28% of the kick). That usually means that the fragment still shares charge with the slab, which r²SCAN exaggerates. Any further loss to the slab is neglected."]}, "run_times": ["r²SCAN relaxation in VASP (65 atoms): 1,241 s on 32 vCPUs (AMD EPYC).", "single point in VASP (r²SCAN), 9 runs (64 to 65 atoms): 204 to 1,798 s each on 32 vCPUs (AMD EPYC, Intel Xeon).", "single points of a free atom or molecule in VASP, in several spin states (r²SCAN), 2 runs (1 atoms): 31 to 45 s each on 16 vCPUs (AMD EPYC).", "a leg of a r²SCAN trajectory in VASP, 5 runs (65 atoms): 2,239 to 4,610 s each on 32 vCPUs (AMD EPYC, Intel Xeon).", "single points in VASP (r²SCAN, r²SCAN+rVV10, PBEsol, RPBE), 2 runs (64 to 65 atoms): 240 to 387 s each on 32 vCPUs (AMD EPYC).", "single points of a free atom or molecule in VASP, in several spin states (r²SCAN, r²SCAN+rVV10, PBEsol, RPBE) (1 atoms): 41 s on 16 vCPUs (AMD EPYC).", "r²SCAN single point in VASP, with Bader's charges by critic2 (65 atoms): 312 s on 32 vCPUs (AMD EPYC)."]}